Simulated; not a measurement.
{"formula": "RbMnH2Cl8", "space_group": "P-1", "property": "magnetic ground state among collinear orders", "method": {"name": "r²SCAN+U+rVV10 (U = 1.7 eV on Mn)", "program": "dft", "known_error": "On oxides and halides with a U in our tests, it told rightly whether a magnet has a net moment or is an antiferromagnet in 158 of 184, missed measured ordered moments by 0.3 μB on average, and gave an order to 10 of 11 that really have none. Its competing phases and elements may have used any of our builds. Put on one zero, their energies agreed within 0.13 meV per atom in nine of ten, but about one magnetic run in fifty ended in another state."}, "notes": ["The moments are spins alone, and a site's is that within a sphere whose radius is about 0.4 of its atom's shortest bond.", "A label such as Cl1 counts that element's sites, in the structure's order.", "In our tests on five chlorides and bromides, the gap in r²SCAN with a U was up to 1.5 eV too narrow."], "caution": "Some of these results are doubtful; see the notes after them.", "structure": {"cell": {"a": 5.952, "b": 6.437, "c": 7.779, "alpha": 74.76, "beta": 85.81, "gamma": 84.84}, "sites": [["Rb", "1a", 0, 0, 0], ["Mn", "1g", 0, 0.5, 0.5], ["H", "2i", 0.3125, 0.3354, 0.1604], ["Cl", "2i", -0.0145, 0.4793, 0.211], ["Cl", "2i", 0.1662, 0.1624, 0.5749], ["Cl", "2i", 0.3401, 0.6537, 0.4316], ["Cl", "2i", 0.4634, 0.1978, 0.1115]], "relaxed_in": "r²SCAN+U+rVV10 (U = 1.7 eV on Mn)", "starting_structure": "a calculated one from the Alexandria database"}, "values": {"magnetic_order": "antiferromagnetic", "kind_of_order_is_decided_in_this_method": true, "net_moment_μB_per_formula_unit": 0.0, "site_moments_μB": {"Mn": [3.14, -3.14], "Cl1": [0.05, -0.05], "Cl2": [0.1, -0.1], "Cl3": [0.39, -0.39]}, "list_of_orders": [{"order": "the ground state's order (spins opposed in none of the Mn–Mn pairs at 5.95 Å, none at 6.44 Å and all at 7.78 Å)", "energy_meV_per_magnetic_atom": -2.6}, {"order": "spins opposed in none of the Mn–Mn pairs at 5.95 Å, all at 6.44 Å and all at 7.78 Å", "energy_meV_per_magnetic_atom": -1.6}, {"order": "parallel spins on Mn with Cl3 opposed", "energy_meV_per_magnetic_atom": 0}, {"order": "spins opposed in none of the Mn–Mn pairs at 5.95 Å, all at 6.44 Å and none at 7.78 Å", "energy_meV_per_magnetic_atom": 1.1}, {"order": "spins opposed in all of the Mn–Mn pairs at 5.95 Å, all at 6.44 Å and all at 7.78 Å", "energy_meV_per_magnetic_atom": 30}]}, "ground_state": {"method": "r²SCAN+U+rVV10", "program": "dft", "energy_above_hull_meV_per_atom": 90}, "notes_on_the_results": {"notes": ["By their coarse meshes of k-points, the list's energies can be several meV off.", "The crystal's relaxation moved far from the starting structure.", "The crystal's strongest bonds, judged by their lengths, formed layers before its relaxation, and now form a three-dimensional network.", "Spins are parallel out to 6.44 Å, and opposed in all of the Mn–Mn pairs at 7.78 Å and in none at 8.36 Å. The spins form alternating (001) layers, 7.5 Å apart.", "This is the lowest state found from 49 collinear starts. The list's distances and energies, per Mn, are from rougher runs with fewer k-points, on one structure close to the final one. With the two compared states relaxed and with the full k-points, this state lies 2.4 meV per Mn below the state whose large Mn spins are parallel. Spins are opposed in all of the contacts between its Cl₂ radicals and their nearest Mn atoms, at 2.30 Å. In the list, each spin on Cl was started as it lies to its nearest metal spin in this state, unless it has other directions. The list leaves out further states."]}}